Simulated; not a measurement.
{"formula": "NaLiCaCl4", "space_group": "Imma", "property": "relaxed structure and formation energy", "method": {"name": "r²SCAN+rVV10", "program": "dft"}, "notes": ["A learned potential took the relaxation's first steps, and DFT finished it. No distortion of lower symmetry was looked for, except any that an order of spins or orbitals brings, so the crystal may be unstable against one.", "The hull is built from a list of measured and predicted phases of these elements, in the same method. Most of those were relaxed by a learned potential and then loosely by DFT, which in a few left the potential's cell as it was.", "A label such as Cl1 counts that element's sites, in the structure's order.", "The formation energy is relative to bcc Na, bcc Li, fcc Ca and Cl₂ molecules.", "Our list of phases has no other structure of this formula, so none was compared.", "The gap of a halide in r²SCAN+rVV10 is typically 25 to 35% too narrow, by our tests."], "values": {"formation_energy_eV_per_atom": -2.401, "energy_above_hull_meV_per_atom": 24, "cohesive_energy_eV_per_atom": 3.86, "band_gap_eV": 6.04, "gap_is_direct": true, "least_direct_gap_eV": 6.04, "density_g_per_cm3": 2.1, "volume_Å3_per_atom": 23.94, "magnetic_order": "none", "dimensions_of_bonding": 3, "is_polar": false, "nearest_neighbours_Å": {"Li–Cl": 2.38, "Ca–Cl": 2.7, "Na–Cl": 2.75}, "neighbours": {"Na": "6 Cl (4 at 2.75 and 2 at 2.77 Å) [NaCl₆ octahedron]", "Li": "4 Cl (2 at 2.38 and 2 at 2.46 Å) [LiCl₄ tetrahedron, angles 104 to 116°]", "Ca": "6 Cl (2 at 2.70 and 4 at 2.74 Å) [CaCl₆ octahedron, angles 87 to 93°]", "Cl1": "1 Li at 2.38 Å, 1 Ca at 2.70 Å and 2 Na at 2.75 Å", "Cl2": "1 Li at 2.46 Å, 2 Ca at 2.74 Å and 1 Na at 2.77 Å"}, "shortest_distances_of_other_pairs_Å": {"Na–Na": 3.82, "Na–Ca": 3.9, "Ca–Ca": 3.99}, "lowest_mixture_of_other_formulas": [{"formula": "CaCl2", "space_group": "Pbca", "share_of_atoms": 0.429, "formation_energy_eV_per_atom": -2.808, "structure_is_by_analogy": true}, {"formula": "LiCl", "space_group": "Fm-3m", "share_of_atoms": 0.286, "formation_energy_eV_per_atom": -2.126, "structure_is_from": "the Materials Project"}, {"formula": "NaCl", "space_group": "Fm-3m", "share_of_atoms": 0.286, "formation_energy_eV_per_atom": -2.147, "structure_is_from": "the Materials Project"}], "energy_above_that_mixture_meV_per_atom": 24}, "structure": {"cell": {"a": 7.644, "b": 7.973, "c": 11}, "sites": [["Na", "4c", 0.25, 0.25, 0.25], ["Li", "4e", 0, 0.25, 0.6388], ["Ca", "4a", 0, 0, 0], ["Cl", "8h", 0, 0.0027, 0.2456], ["Cl", "8i", 0.2457, 0.25, 0.9984]], "relaxed_in": "r²SCAN+rVV10", "before_relaxation": {"source": "a calculated one from the Alexandria database", "space_group": "Imma", "cell": {"a": 7.784, "b": 8.102, "c": 11.253}, "sites": [["Na", "4c", 0.25, 0.25, 0.25], ["Li", "4e", 0, 0.25, 0.6394], ["Ca", "4a", 0, 0, 0], ["Cl", "8h", 0, 0.0013, 0.2427], ["Cl", "8i", 0.2432, 0.25, 0.9984]]}}, "notes_on_the_results": {"notes": ["Through its 6 Cl, Na shares edges with 2 Na and 4 Ca, and corners with 6 Li. Through its 4 Cl, Li shares corners with 6 Na and 6 Ca. Through its 6 Cl, Ca shares edges with 4 Na and 2 Ca, and corners with 6 Li.", "The CaCl₂ in the mixture lies 10 meV per atom below a measured form, which is in space group Pnnm (COD 1011280).", "No moments survive from a start with parallel spins.", "The band gap is direct, at Γ."], "on_the_method": {"known_error": "On compounds with a large volume per atom in our tests, it missed measured formation enthalpies by 0.06 eV per atom and volumes by 1.7% on average. Its competing phases and elements may have used any of our builds. Put on one zero, their energies agreed within 0.13 meV per atom in nine of ten, but about one magnetic run in fifty ended in another state."}}, "run_times": {"relaxation_and_ground_state": ["The learned potential PET-MAD, first guess at the structure, which DFT may not use (14 atoms): 14 s on 4 vCPUs (AMD EPYC).", "r²SCAN+rVV10 single point, 2 runs (14 atoms): 9 s (3×3×3 k-mesh, spin-polarised) and 31 s (5×5×5 k-mesh) on 4 vCPUs.", "r²SCAN+rVV10 relaxation (14 atoms, 3×3×3 k-mesh, 5 steps): 27 s on 4 vCPUs (Intel Xeon).", "r²SCAN+rVV10 single point with band energies (14 atoms, 3×3×3 k-mesh, bands at 54 k-points): 8 s on 16 vCPUs (Intel Xeon).", "r²SCAN+rVV10 single point with band energies (14 atoms, 3×3×3 k-mesh, bands at 4 k-points): 9 s on 4 vCPUs (Intel Xeon).", "Together these used 8.1 vCPU-minutes."]}}